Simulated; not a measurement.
{"formula": "Cs2CrBr6", "space_group": "Fm-3m", "property": "electric field gradients and quadrupole couplings", "method": {"name": "r²SCAN+U+rVV10 (U = 1 eV on Cr)", "program": "dft", "known_error": "In our tests on 74 crystals, none a known magnet or with a U, 83 quadrupole couplings lay typically 10% from the measured ones, but small ones can be far off, and in four salts with nearly degenerate d orbitals Fe's Mössbauer splittings were mostly 1.6 to 3 times too large."}, "notes": ["The gradients are for atoms at rest. Vzz is the tensor's principal value of largest size. A coupling is the size of eQVzz/h, for the isotope's tabulated quadrupole moment Q (Stone, IAEA, INDC(NDS)-0833, 2021).", "The gradients are those of the magnetic state, whose order, uneven filling of the orbitals or slight distortion can give a site a gradient or an asymmetry that the structure's symmetry forbids. Where it makes a site's atoms differ, the largest is given. An NQR line leaves out the hyperfine field of that order, which would split it.", "The remaining notes are on the crystal's structure and ground state.", "r²SCAN+U+rVV10 can choose the wrong magnetic order, or give one to a crystal that really has none."], "caution": "Some of these results are doubtful; see the notes after them.", "structure": {"cell": {"a": 10.549}, "sites": [["Cs", "8c", 0.25, 0.25, 0.25], ["Cr", "4a", 0, 0, 0], ["Br", "24e", 0.238, 0, 0]], "relaxed_in": "r²SCAN+U+rVV10 (U = 1 eV on Cr)", "starting_structure": "a calculated one from the Alexandria database"}, "values": {"sites": {"Cs": {"Vzz_1e21_V_per_m2": -0.01}, "Cr": {"Vzz_1e21_V_per_m2": 0.0}, "Br": {"Vzz_1e21_V_per_m2": 14.7, "asymmetry": 0.01, "Vzz_axis": "along ⟨100⟩ (towards a neighbouring Cr)", "isotope": "79Br", "quadrupole_coupling_size_MHz": 109, "highest_NQR_line_MHz": 54.7}}}, "ground_state": {"method": "r²SCAN+U+rVV10", "program": "dft", "energy_above_hull_meV_per_atom": 64, "magnetic_order": "antiferromagnetic", "kind_of_order_is_decided_in_this_method": false}, "notes_on_the_results": {"notes": ["Among the atoms of Br, Vzz lies along 3 different directions.", "By Löwdin's projections, Br's p orbital along the axis of Vzz holds 1.70 electrons, and the two across it 1.79 each on average. These counts move charge from anions to cations, so they compare only between sites with like neighbours, and to about 0.03 electron. In our tests an imbalance of under 0.2 electron followed the gradient poorly.", "At Cs, a coarser mesh of k-points may change the gradient by up to a quarter, or by 0.04 × 10²¹ V/m² where it is small.", "At Cs the asymmetry comes out as 0.00, and 133Cs's coupling and highest NQR line as 0.0008 and 0.0002 MHz. Only Vzz is given as a value, and it shows only that the gradient is near zero, since in a metal so small a one may be mostly the k-mesh's noise.", "The remaining notes are on the crystal's structure and ground state.", "The magnetic order is undecided, since the lowest states are too close to rank with confidence.", "The electrons with a U may settle in several states, and this is the lowest that a search found in this cell.", "The crystal comes out as a metal with its U, which suits insulators: a U favours moments, and an order of charges or orbitals that would open a gap can be missed."]}, "run_times": {"this_property": ["r²SCAN+U+rVV10 single point with electric field gradients, 2 runs (18 atoms, spin-polarised): 34 s (196 k-points) and 1.8 min (392 k-points) on 16 vCPUs (Intel Xeon).", "r²SCAN+U+rVV10 single point (18 atoms, 256 k-points, spin-polarised): 23 s on 16 vCPUs (AMD EPYC).", "Together these used 44 vCPU-minutes."]}}